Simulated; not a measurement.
{"conductor": "Nb3Al (A15)", "space_group": "Pm-3n (223)", "shape": "a free-standing (100) film with both faces ending in Al and Nb", "atoms_in_the_bare_cut's_repeat": "Al4Nb11", "nominal_thickness_nm_at_r²SCAN's_lattice": 0.98, "series": ["The (100) films of Nb3Al (A15) with both faces ending in Al and Nb"], "about": "The ballistic conductance counts the channels that are open along the current, with the atoms at rest. It's the most that this perfect periodic structure could pass, with ideal contacts, and isn't a resistivity: a real line conducts far less once it's longer than a mean free path, and roughness can scatter its surface's states most.", "method": "Plane-wave PAW DFT in VASP, in r²SCAN, PBEsol, RPBE and PBEsol+SOC, at 450 eV, with the datasets Al and Nb_pv, about 15 Å of vacuum and no dipole correction. The structure is r²SCAN's, and in PBEsol and RPBE it's scaled evenly to that method's own bulk volume, without being relaxed again. PBEsol+SOC adds spin–orbit coupling to PBEsol's converged potential, without further self-consistency. The self-consistent run, which gives the work function, has a Gaussian smearing of 0.06 eV, and k-points that span 60 Å or more. In its fixed potential we took the bands and their slopes at 45 k-points in r²SCAN. Our own script then continued each level linearly across its cell of that mesh, found the chemical potential at 300 K, and averaged the number of open channels over the electrons' energies. The bulk's values are calculated likewise, along the same direction. The nominal thickness is that of a layer that holds the conductor's atoms at the bulk's mean volume for an atom. The excess energy is at 0 K, over as much of the bulk crystal as its atoms make, with the rest as Al metal. That is a lower bound, as the conductor may form a richer compound before it can stand beside that element. 1 fΩ m² is 10⁻¹⁵ Ω m², and one quantum is 77.5 µS.", "structure_found_by": "It's a flat cut through the crystal. It keeps r²SCAN's bulk lattice along its plane, in the shortest repeat. PBEsol relaxed all its atoms, both as cut and from a shaken start with no symmetry. The shaken one ended no lower, to within 6 meV, so r²SCAN then relaxed the other. Longer repeats and other packings weren't searched, so it needn't be the lowest form, and a real film might reconstruct or break up. r²SCAN's relaxation has 0.1 eV of smearing, and k-points that span 40 Å or more. With those it also tried a start with parallel moments and one with mixed signs. The cell is 0.015 eV lower with moments, so it was relaxed again with them, and the other methods start from those. Each method's final run also started from larger moments, whose state is taken, with no further relaxation, if it's over 3 meV lower. Another magnetic order may be lower still.", "tests": "Our sums gave free electrons' exact conductance within 1% in one, two and three dimensions, but they can miscount at a node or a small gap, usually upwards, unless the mesh there is very fine. Several metals' bulk conductances are within about 1% of those that a second code, our DFT code, gave by another method, and CoSi's and CuAl2's within 3%. A finer mesh moved most tested bulks' by at most about 1%. In seven films, of Cu, Ru, Mo, NiAl, MoP, CoSi and NbAs, a cutoff of 600 eV, 5 Å more vacuum, denser k-points or a finer mesh for the bands moved r²SCAN's conductance by at most 1.1%, its excess energy by 0.4% and its work function by 0.03 eV (0.7%). ", "lab_check": "The conductance hasn't been checked against measurements. The work functions missed our check, on 24 clean faces of ten elements, in films of 1.5 nm or more, against Derry, Kern and Worth's recommended values (as arXiv:1902.07811 quotes them). On average r²SCAN's were 0.28 eV (5.9%) off, PBEsol's 0.20 eV (4.2%) and RPBE's 0.41 eV (8.7%), mostly too low, where our mark was 5%. Their changes between faces were 38 to 43% off, against a mark of 35%, though about 89% had the right sign.", "doubts": ["Some of these results are doubtful; see the notes after them."], "results": {"r²SCAN": {"ballistic_conductance_along": {"[010]": {"in_quanta_of_2e2_over_h_per_nm_of_width": 5.03, "per_area_of_the_cross_section_per_fOhm_m2": 0.399, "the_bulk's_per_fOhm_m2": 0.964, "over_the_bulk's": 0.414, "quanta_with_the_chemical_potential_shifted_by_eV": {"-0.2": 6.08, "-0.1": 5.07, "+0.1": 5.15, "+0.2": 4.83}, "percent_in_the_up_spin": 54}, "[001]": {"in_quanta_of_2e2_over_h_per_nm_of_width": 5.03, "per_area_of_the_cross_section_per_fOhm_m2": 0.399, "the_bulk's_per_fOhm_m2": 0.964, "over_the_bulk's": 0.414, "quanta_with_the_chemical_potential_shifted_by_eV": {"-0.2": 6.08, "-0.1": 5.07, "+0.1": 5.15, "+0.2": 4.83}, "percent_in_the_up_spin": 54}}, "density_of_states_at_the_chemical_potential_per_eV_and_atom_of_the_conductor": 1.08, "the_bulk's_density_of_states": 1.75, "work_function_eV": 4.23, "excess_energy_eV_per_atom": 0.448, "excess_energy_per_nominal_surface_J_m2": 1.99, "moments_in_the_atoms'_spheres_muB": {"least": -0.04, "most": 0.24, "sum": 0.83}}, "PBEsol": {"lengths_scaled_by": 0.9917, "ballistic_conductance_along": {"[010]": {"in_quanta_of_2e2_over_h_per_nm_of_width": 6.34, "per_area_of_the_cross_section_per_fOhm_m2": 0.508, "the_bulk's_per_fOhm_m2": 0.967, "over_the_bulk's": 0.525, "quanta_with_the_chemical_potential_shifted_by_eV": {"-0.2": 5.57, "-0.1": 6.05, "+0.1": 4.93, "+0.2": 5.02}}, "[001]": {"in_quanta_of_2e2_over_h_per_nm_of_width": 6.34, "per_area_of_the_cross_section_per_fOhm_m2": 0.508, "the_bulk's_per_fOhm_m2": 0.967, "over_the_bulk's": 0.525, "quanta_with_the_chemical_potential_shifted_by_eV": {"-0.2": 5.57, "-0.1": 6.05, "+0.1": 4.93, "+0.2": 5.02}}}, "density_of_states_at_the_chemical_potential_per_eV_and_atom_of_the_conductor": 1.42, "the_bulk's_density_of_states": 1.7, "work_function_eV": 4.33, "excess_energy_eV_per_atom": 0.467, "excess_energy_per_nominal_surface_J_m2": 2.11, "moments_in_the_atoms'_spheres_muB": "none"}, "RPBE": {"lengths_scaled_by": 1.0073, "ballistic_conductance_along": {"[010]": {"in_quanta_of_2e2_over_h_per_nm_of_width": 5.51, "per_area_of_the_cross_section_per_fOhm_m2": 0.434, "the_bulk's_per_fOhm_m2": 0.961, "over_the_bulk's": 0.452, "quanta_with_the_chemical_potential_shifted_by_eV": {"-0.2": 6.0, "-0.1": 6.03, "+0.1": 4.77, "+0.2": 4.73}, "percent_in_the_up_spin": 51}, "[001]": {"in_quanta_of_2e2_over_h_per_nm_of_width": 5.51, "per_area_of_the_cross_section_per_fOhm_m2": 0.434, "the_bulk's_per_fOhm_m2": 0.961, "over_the_bulk's": 0.452, "quanta_with_the_chemical_potential_shifted_by_eV": {"-0.2": 6.0, "-0.1": 6.03, "+0.1": 4.77, "+0.2": 4.73}, "percent_in_the_up_spin": 51}}, "density_of_states_at_the_chemical_potential_per_eV_and_atom_of_the_conductor": 1.33, "the_bulk's_density_of_states": 1.91, "work_function_eV": 4.09, "excess_energy_eV_per_atom": 0.399, "excess_energy_per_nominal_surface_J_m2": 1.75, "moments_in_the_atoms'_spheres_muB": {"least": -0.01, "most": 0.1, "sum": 0.4}}, "PBEsol+SOC": {"lengths_scaled_by": 0.9917, "ballistic_conductance_along": {"[010]": {"in_quanta_of_2e2_over_h_per_nm_of_width": 6.07, "per_area_of_the_cross_section_per_fOhm_m2": 0.486, "the_bulk's_per_fOhm_m2": 0.904, "over_the_bulk's": 0.537, "quanta_with_the_chemical_potential_shifted_by_eV": {"-0.2": 5.41, "-0.1": 5.94, "+0.1": 4.79, "+0.2": 4.85}}, "[001]": {"in_quanta_of_2e2_over_h_per_nm_of_width": 6.07, "per_area_of_the_cross_section_per_fOhm_m2": 0.486, "the_bulk's_per_fOhm_m2": 0.904, "over_the_bulk's": 0.537, "quanta_with_the_chemical_potential_shifted_by_eV": {"-0.2": 5.41, "-0.1": 5.94, "+0.1": 4.79, "+0.2": 4.85}}}, "density_of_states_at_the_chemical_potential_per_eV_and_atom_of_the_conductor": 1.41, "the_bulk's_density_of_states": 1.67}}, "agreement_on_the_conductance_per_area": {"[010]": {"range_across_methods_as_percent_of_their_mean": 24, "it_is": "below the bulk's in every method"}, "[001]": {"range_across_methods_as_percent_of_their_mean": 24, "it_is": "below the bulk's in every method"}}, "inside_the_film": {"about": "In r²SCAN.", "layers": 7, "spacings_of_the_top_layers_in_the_bulk_and_here_A": [[1.301, 1.11], [1.301, 1.364], [1.301, 1.299]]}, "structure_in_r²SCAN": {"repeat_A": [[5.2049, 0.0, 0.0], [0.0, 5.2049, 0.0]], "currents'_directions": {"[010]": [1.0, 0.0, 0.0], "[001]": [0.0, 1.0, 0.0]}, "atoms_A": [["Nb", 1.273, 0.0, 7.662], ["Nb", 3.932, 0.0, 7.662], ["Al", 2.602, 2.602, 7.556], ["Nb", 0.0, 2.602, 8.737], ["Nb", 2.602, 3.901, 10.07], ["Nb", 2.602, 1.304, 10.07], ["Al", 0.0, 0.0, 10.162], ["Nb", 0.0, 2.602, 11.4], ["Nb", 1.298, 0.0, 12.73], ["Nb", 3.907, 0.0, 12.73], ["Al", 2.602, 2.602, 12.638], ["Nb", 0.0, 2.602, 14.063], ["Nb", 2.602, 3.875, 15.138], ["Nb", 2.602, 1.33, 15.138], ["Al", 0.0, 0.0, 15.244]], "their_moments_muB": [0.23, 0.23, -0.01, -0.04, -0.03, -0.03, 0.0, 0.04, -0.03, -0.03, 0.0, -0.04, 0.23, 0.23, -0.01]}, "notes_on_the_results": {"doubts": ["It has moments in r²SCAN, unlike the bulk in these runs. r²SCAN tends to overestimate a metal's moments, so they may be too large or spurious.", "The methods differ by over half on the largest moment, which is part of their spread."]}, "run_times": ["r²SCAN relaxation of a bulk crystal, in VASP, 4 runs (1 to 8 atoms): 12 to 96 s each on 16 vCPUs (AMD EPYC).", "r²SCAN bands of a bulk crystal, in VASP (8 atoms): 322 s on 32 vCPUs (AMD EPYC).", "PBEsol relaxation of a bulk crystal, in VASP, 4 runs (1 to 8 atoms): 6 to 52 s each on 16 vCPUs (AMD EPYC).", "PBEsol bands of a bulk crystal, in VASP (8 atoms): 122 s on 32 vCPUs (Intel Xeon).", "RPBE relaxation of a bulk crystal, in VASP, 4 runs (1 to 8 atoms): 6 to 53 s each on 16 vCPUs (AMD EPYC).", "RPBE bands of a bulk crystal, in VASP (8 atoms): 113 s on 32 vCPUs (AMD EPYC).", "PBEsol bands with spin–orbit coupling of a bulk crystal, in VASP (8 atoms): 656 s on 32 vCPUs (AMD EPYC).", "PBEsol relaxation of a film, in VASP, 2 runs (15 atoms): 239 to 1,531 s each on 16 vCPUs (AMD EPYC, Intel Xeon).", "r²SCAN relaxation of a film, in VASP, 2 runs (15 atoms): 692 to 1,714 s each on 16 vCPUs (AMD EPYC, Intel Xeon).", "r²SCAN single point of a film, in VASP, 3 runs (15 atoms): 838 to 2,358 s each on 16 vCPUs (AMD EPYC).", "r²SCAN bands of a film, in VASP (15 atoms): 3,100 s on 16 vCPUs (AMD EPYC).", "r²SCAN single point of a bulk crystal, in VASP, 2 runs (1 to 8 atoms): 20 to 197 s each on 16 vCPUs (AMD EPYC).", "PBEsol bands of a film, in VASP (15 atoms): 1,163 s on 16 vCPUs (Intel Xeon).", "PBEsol single point of a film, in VASP (15 atoms): 611 s on 16 vCPUs (Intel Xeon).", "PBEsol single point of a bulk crystal, in VASP, 2 runs (1 to 8 atoms): 5 to 129 s each on 16 vCPUs (AMD EPYC).", "RPBE bands of a film, in VASP (15 atoms): 1,459 s on 16 vCPUs (AMD EPYC).", "RPBE single point of a film, in VASP (15 atoms): 494 s on 16 vCPUs (Intel Xeon).", "RPBE single point of a bulk crystal, in VASP, 2 runs (1 to 8 atoms): 37 to 91 s each on 16 vCPUs (AMD EPYC).", "PBEsol bands with spin–orbit coupling of a film, in VASP (15 atoms): 1,945 s on 16 vCPUs (AMD EPYC)."]}